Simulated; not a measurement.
{"title": "Selective deposition: the packing of a layer of AcOH [acetic acid] on amorphous Si₃N₄ with 4.3 NH₂ and 4.3 NH per nm²", "series": [{"series": "Selective deposition: a layer of AcOH [acetic acid] on each surface", "what_changes": "the surface"}, {"series": "Selective deposition: a layer of each inhibitor on amorphous Si₃N₄ with 4.3 NH₂ and 4.3 NH per nm²", "what_changes": "the inhibitor"}], "layer": "a layer of C₂H₃O₂ from AcOH, held by O–Si bonds, in place of some of the face's NH₂", "equation": "AcOH + NH₂* → C₂H₃O₂* + NH₃", "notation": "A star marks what is bound to the surface.", "method": {"slab": "The slab was cut from a glass that learned NEP potentials quenched from the melt, and that r²SCAN+rVV10 relaxed to zero stress. Its lower part is held, and the cut bonds there are capped with H. The learned PET-MAD-S 1.6 annealed both the glass and the slab's top, and r²SCAN+rVV10 then chose among several forms. For this record DFT relaxed all but the 39 held atoms of the slab's 105 (Si₃₁N₄₆H₂₈), in a periodic cell of 10.73 by 10.87 Å at 87° (1.16 nm²) that is 27.5 Å high.", "dft": "Plane-wave PAW DFT in our DFT code, with a cutoff of 540 eV (around which the plane waves fade out), the Γ point alone, Gaussian smearing of 0.01 eV and a dipole correction. Each gas is one molecule in a box, at the same cutoff. Structures were converged on r²SCAN+rVV10's own forces, nearly always to 0.04 eV/Å, and to 0.1 unless a doubt says otherwise, by our optimiser, in which a learned potential only chooses the next point. Each energy is then a single point with a search for lower electronic states, magnetic ones included. The values in HSE06-D3(BJ), optB88-vdW, rev-vdW-DF2 and ωB97M-V are such single points on r²SCAN+rVV10's structures, and not those methods' own minima or saddles. VASP 6.6.1 repeated r²SCAN+rVV10's single points, with its own PAW datasets and a cutoff of 600 eV.", "form": "Its form is the product of a first reaction on the clean face: condensation of its O–H with the face's N–H group. Our rule on r²SCAN+rVV10's rates picked it as the likeliest to last, of the forms that were calculated.", "search": "Molecules were added one at a time, from 405 starts in all, which the potential PET-MAD (PET-MAD-S 1.6, learned from r²SCAN without spin), with D3(BJ) added, relaxed and ranked. In that search each took the lowest site that was left, and the earlier ones kept theirs, though DFT may have preferred other sites at each coverage. The best were also annealed from 450 K with a second learned potential. At each listed coverage DFT took a few steps from the best few of each search, and relaxed the lowest. A lower packing may exist."}, "known_errors": ["This method's transition states missed our check against measurements: r²SCAN+rVV10 put 18 of 19, mostly of small molecules on silicon and metals, lower against the gas than experiments do, and was off by 0.38 eV on average (76% of their mean size, or 3.7 decades in a rate at 250 °C), and rev-vdW-DF2 by 0.30 eV (59%). A second check judged r²SCAN+rVV10's mean errors by pass marks that we fixed beforehand. Its measurements are mostly of small molecules, and its desorptions mostly of weakly bound ones, near 200 K. The 55 free-energy barriers to desorption from metals were 22% off, mostly too high, which passes, but is no better than guessing one value for all (rev-vdW-DF2 was 30% off, mostly too low, and misses). Without Au and Ag r²SCAN+rVV10's error is 32%, which would miss. The 31 on bare oxides and graphite were 18% off, which passes (rev-vdW-DF2 was 29% off, and misses). The 20 prefactors of desorption were 1.5 decades off, mostly too high, which only just passes, but is no better than guessing one value for all. The 16 free-energy barriers to a first reaction on metals were 26% off, mostly too low, which misses (rev-vdW-DF2 was 26% off, mostly too low, and misses). The 14 free-energy barriers to a layer's decomposition on metals were 51% off, mostly too high, which misses, and is no better than guessing one value for all (rev-vdW-DF2 was 50% off, and misses). The worst was four times too high, in a perfect layer that left its fragments no free site, and 3 more layers gave no value. The 10 chances that a precursor reacts at a collision were 4.2 decades off, too high in 8, which misses, and is no better than guessing one value for all (rev-vdW-DF2 was 4.0 decades off, too high in 8, and misses). About half of those references are our estimates from the dose that saturates a face, whereas the calculation is for its best site. The 12 chances that H₂ or CH₄ reacts at a collision with a metal were 1.6 decades off, too high in 12, which passes (rev-vdW-DF2 was 1.0 decades off, too high in 10, and passes). The 43 full layers' densities were 27% off, which misses. On metals the outcome was right for 42 of 43 molecules that react on heating, and 18 of 27 that leave whole, which misses. Another 5 of its slowest cases hadn't ended. No rate was checked for a precursor of Mo, Ru or Hf, on a native oxide, or for any precursor on a layer.", "Of 30 random early layers that were searched again, twice as hard and from another seed, 28 (nine on conductors) were compared in r²SCAN+rVV10, as the other two had since been given another form. The full layer's count changed in 10 (36%), by one molecule in seven and by two in three, so its density is rough. At the same coverage the mean energy of adding moved by 0.05 eV on average (4% of its mean size), either way. The first molecule's moved by over 0.1 eV in five, and by 0.69 eV (32%) at most.", "This is one patch of 1.2 nm² of one glass, whose sites differ from each other and from other patches'. Its top has tetrahedra that share an edge, which may be unusually reactive.", "Every molecule takes one form, that of the first on the clean face, and counts only if it lies about as close to the face as that. Later reactions, such as further bonds to the face or cross-links, are left out, as are the barriers to adding each molecule. The cell holds a whole number of molecules, so the density comes in steps of 0.86 per nm². A real layer has disorder and gaps that so small a cell can't show.", "Energies are electronic ones, extrapolated to no smearing, with no zero-point, thermal or entropy terms and no spin–orbit coupling. They hold for this slab and coverage, and the slab's size wasn't varied for this case.", "These are calculated steps on ideal slabs, and no forecast of whether or where a film grows, even where the methods agree. A rule that we built on such steps called 22 of 50 published cases of selective deposition rightly (44%), where always saying “no selectivity” gets 25.", "The Si₃N₄ slab isn't in its lowest form. The values here count from the slab as it was prepared, unless they say otherwise."], "coverages": {"about": "An energy of adding is the equation's, for each molecule that was added since the row before, and is negative where that is favourable. Heights are those of each molecule's top atom above the clean face's four highest heavy atoms. The hidden share and the widest opening (a circle's diameter) are of the molecules' van der Waals spheres, seen from straight above. The spacing is the mean distance to the nearest molecule's foot. Charges are Bader's, for each molecule's largest fragment. All but the energies are r²SCAN+rVV10's.", "in_order": [{"molecules": 0, "per_nm2": 0.0, "protons_on_the_face": {"N–H": 15}, "dipole_e_Å": 0.48, "levels_from_the_vacuum_eV": {"highest_filled": -4.53, "lowest_empty": -0.76}}, {"molecules": 1, "per_nm2": 0.9, "energy_of_adding_eV": {"r²SCAN+rVV10": -0.74, "rev-vdW-DF2": -0.68, "optB88-vdW": -0.79, "HSE06-D3(BJ)": -0.7, "ωB97M-V": -0.77, "r²SCAN+rVV10 in VASP": -0.74}, "bonds_to_the_face": {"O–Si": {"for_each_molecule": 1.0, "mean_Å": 1.71}}, "heights_Å": [2.5], "spacing_Å": 10.7, "hidden_share": 0.16, "widest_opening_Å": 9.7, "charge_e": -0.88, "protons_on_the_face": {"N–H": 13}, "dipole_e_Å": 0.43, "levels_from_the_vacuum_eV": {"highest_filled": -4.59, "lowest_empty": -0.73}}, {"molecules": 2, "per_nm2": 1.7, "bonds_to_the_face": {"O–Si": {"for_each_molecule": 1.0, "mean_Å": 1.7}}, "hydrogen_bonds": {"the face's N–H to its O": {"for_each_molecule": 1.5, "mean_Å": 2.14}}, "heights_Å": [2.3, 2.5], "spacing_Å": 5.7, "hidden_share": 0.31, "widest_opening_Å": 7.1, "charge_e": -0.88, "protons_on_the_face": {"N–H": 11}, "dipole_e_Å": 0.35, "levels_from_the_vacuum_eV": {"highest_filled": -4.76, "lowest_empty": -0.79}}, {"molecules": 3, "per_nm2": 2.6, "bonds_to_the_face": {"O–Si": {"for_each_molecule": 1.0, "mean_Å": 1.69}}, "hydrogen_bonds": {"the face's N–H to its O": {"for_each_molecule": 1.0, "mean_Å": 2.13}}, "heights_Å": [2.3, 2.5, 3.7], "spacing_Å": 4.0, "hidden_share": 0.45, "widest_opening_Å": 5.7, "charge_e": -0.87, "protons_on_the_face": {"N–H": 9}, "dipole_e_Å": 0.33, "levels_from_the_vacuum_eV": {"highest_filled": -4.79, "lowest_empty": -0.75}}, {"molecules": 4, "per_nm2": 3.4, "bonds_to_the_face": {"O–Si": {"for_each_molecule": 1.0, "mean_Å": 1.69}}, "hydrogen_bonds": {"the face's N–H to its O": {"for_each_molecule": 0.8, "mean_Å": 2.24}}, "heights_Å": [2.5, 2.8, 2.8, 3.7], "spacing_Å": 4.0, "hidden_share": 0.59, "widest_opening_Å": 3.6, "charge_e": -0.86, "protons_on_the_face": {"N–H": 7}, "dipole_e_Å": 0.18, "levels_from_the_vacuum_eV": {"highest_filled": -5.0, "lowest_empty": -0.98}}, {"molecules": 5, "per_nm2": 4.3, "is": "the full layer", "bonds_to_the_face": {"O–Si": {"for_each_molecule": 1.0, "mean_Å": 1.67}}, "hydrogen_bonds": {"the face's N–H to its O": {"for_each_molecule": 0.6, "mean_Å": 2.16}}, "heights_Å": [2.5, 2.7, 2.8, 2.9, 3.4], "spacing_Å": 3.3, "hidden_share": 0.73, "widest_opening_Å": 3.4, "charge_e": -0.86, "protons_on_the_face": {"N–H": 5}, "dipole_e_Å": 0.0, "levels_from_the_vacuum_eV": {"highest_filled": -5.24, "lowest_empty": -1.26}}]}, "full_layer": {"criterion": "By our own criterion the layer is full once further molecules would each gain over 0.6 eV less than the first, on average. That includes 0.1 eV, as its first molecule lies deeper than in the separate calculation on the clean face. The rest is the least limit that we use.", "molecules": 5, "per_nm2": 4.3, "beyond": "The search saw no open site left of the sort that this form needs.", "count_by_each_method_among_the_listed_coverages": {"r²SCAN+rVV10": 5, "rev-vdW-DF2": 5, "optB88-vdW": 5, "HSE06-D3(BJ)": 5, "ωB97M-V": 5}}, "values": [{"quantity": "the energy of adding the first molecule", "eV": {"r²SCAN+rVV10": -0.74, "rev-vdW-DF2": -0.68, "optB88-vdW": -0.79, "HSE06-D3(BJ)": -0.7, "ωB97M-V": -0.77, "r²SCAN+rVV10 in VASP": -0.74}, "agreement": "The slab's 5 methods with dispersion agree on the sign, and span 0.11 eV, or 15% of r²SCAN+rVV10's value."}, {"quantity": "the mean energy of adding a molecule, up to the full layer", "eV": {"r²SCAN+rVV10": -0.56, "rev-vdW-DF2": -0.49, "optB88-vdW": -0.6, "HSE06-D3(BJ)": -0.51, "ωB97M-V": -0.59, "r²SCAN+rVV10 in VASP": -0.55}, "agreement": "The slab's 5 methods with dispersion agree on the sign, and span 0.11 eV, or 20% of r²SCAN+rVV10's value."}], "structure": {"about": "The full layer as r²SCAN+rVV10 relaxed it, in Å, without the hydrogens on carbon. The vacuum lies along +z.", "cell_in_the_plane": [[10.73, 0.0], [0.59, 10.85]], "molecules": ["C 2.00 5.92 15.90; C 2.37 5.33 14.57; O 1.31 4.93 13.86; O 3.51 5.23 14.18", "C 5.84 7.12 15.88; C 7.07 6.95 15.05; O 6.95 7.56 13.86; O 8.06 6.34 15.38", "C 1.46 0.57 16.69; C 1.61 1.79 15.84; O 0.82 1.74 14.73; O 2.29 2.74 16.08", "C 5.58 3.33 16.01; C 5.71 2.26 14.97; O 6.28 2.73 13.83; O 5.35 1.12 15.09", "C 9.45 3.49 16.15; C 9.01 2.57 15.06; O 9.08 3.17 13.85; O 8.60 1.44 15.22"], "atoms_of_the_face_that_they_are_bonded_to": "Si 9.42 2.76 12.27; Si 6.44 1.72 12.50; Si 1.44 4.23 12.32; Si 7.94 7.49 12.50; Si 1.28 1.39 13.19"}, "run_times": ["search for a layer's packing with the learned potential PET-MAD and D3(BJ), 6 runs (112 to 147 atoms): 1 to 441 s each on 32 vCPUs (AMD EPYC, Intel Xeon).", "r²SCAN+rVV10 relaxation in our DFT code, with the learned potential PET-MAD choosing the steps, 3 runs (105 to 121 atoms): 14 to 62 s each on 16 vCPUs (AMD EPYC).", "r²SCAN+rVV10 single point in our DFT code, with a search for lower electronic states, 8 runs (105 to 125 atoms): 32 to 88 s each on 16 vCPUs (AMD EPYC, Intel Xeon).", "anneals by molecular dynamics, and relaxations with a learned potential, and not DFT, 5 runs (109 to 125 atoms): 128 to 146 s each on one shared H100.", "r²SCAN+rVV10 start of a relaxation in our DFT code, with the learned potential PET-MAD choosing the steps, 25 runs (109 to 125 atoms): 24 to 68 s each on 16 vCPUs (AMD EPYC).", "r²SCAN+rVV10 relaxation of a molecule in our DFT code, with the learned potential PET-MAD choosing the steps, 2 runs (4 to 8 atoms): 20 to 28 s each on 8 vCPUs (AMD EPYC).", "r²SCAN+rVV10 single point of a molecule in our DFT code, with a search for lower electronic states, 2 runs (4 to 8 atoms): 19 to 28 s each on 8 vCPUs (AMD EPYC).", "search for a layer's weakest molecule with the learned potential PET-MAD and D3(BJ) (140 atoms): 69 s on 16 vCPUs (AMD EPYC).", "rev-vdW-DF2 single point in our DFT code, with a search for lower electronic states, 7 runs (105 to 125 atoms): 25 to 36 s each on 16 vCPUs (AMD EPYC).", "optB88-vdW single point in our DFT code, with a search for lower electronic states, 7 runs (105 to 125 atoms): 27 to 62 s each on 16 vCPUs (AMD EPYC, Intel Xeon).", "HSE06-D3(BJ) single point in our DFT code, with a search for lower electronic states, 7 runs (105 to 125 atoms): 12 to 18 s each on one H200.", "ωB97M-V single point in our DFT code, with a search for lower electronic states, 7 runs (105 to 125 atoms): 22 to 30 s each on one H200.", "rev-vdW-DF2 single point of a molecule in our DFT code, with a search for lower electronic states, 2 runs (4 to 8 atoms): 10 to 15 s each on 8 vCPUs (AMD EPYC).", "optB88-vdW single point of a molecule in our DFT code, with a search for lower electronic states, 2 runs (4 to 8 atoms): 10 to 16 s each on 8 vCPUs (AMD EPYC).", "HSE06-D3(BJ) single point of a molecule in our DFT code, with a search for lower electronic states, 2 runs (4 to 8 atoms): 11 to 19 s each on 8 vCPUs (AMD EPYC).", "ωB97M-V single point of a molecule in our DFT code, with a search for lower electronic states, 2 runs (4 to 8 atoms): 43 to 56 s each on 8 vCPUs (AMD EPYC)."]}